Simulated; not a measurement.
{"formula": "AgI", "space_group": "F-43m", "property": "the electronic and static permittivities, Born charges and optical vibrations at Γ", "method": {"name": "the dielectric response, starting from the crystal as relaxed in HSE06+D3", "program": "our DFT code", "run_in": "HSE06+D3", "as_run": ["Our DFT code calculated the response to a field and the vibrations at Γ by perturbation theory in HSE06+D3, for the relaxed crystal."], "by_quantity": ["birefringence: HSE06+D3, of the electrons alone, at long wavelengths; in size", "refractive index: HSE06+D3, of the electrons alone, at long wavelengths"], "in_general": "Perturbation theory gives the electronic permittivity and, except in most magnets, the Born charges. Where it can't take the ground state's functional, another stands in. Harmonic vibrations give the ions' part. Against measurements, r²SCAN's electronic permittivity was typically 5% off (HSE06's 2%), at worst 31% high or 66% low, and the top frequency 3%. Across 120 crystals, r²SCAN's static permittivity was typically 4% off below 20, and 21% above. Our DFT code gives the electrons' response and force constants. A repeat uses VASP. Our own scripts take slopes where runs give only forces or Berry phases, impose symmetry and sum rules, find the modes, and apply Gonze and Lee's formulas."}, "notes": ["Our DFT code calculated the response to a field and the vibrations at Γ by perturbation theory in HSE06+D3, for the relaxed crystal."], "values": {"electronic_permittivity": 4.48, "static_permittivity": 5.9, "refractive_index": 2.116, "birefringence": 0, "lowest_optical_vibration_at_Γ_in_cm⁻¹": 110, "highest_vibration_at_Γ_without_the_longitudinal_shift_in_cm⁻¹": 110, "highest_vibration_at_Γ_with_the_longitudinal_shift_in_cm⁻¹": 126}, "structure": {"cell": {"a": 6.468}, "sites": [["Ag", "4a", 0, 0, 0], ["I", "4c", 0.25, 0.25, 0.25]], "relaxed_in": "HSE06+D3", "starting_structure": "a measured one from the Crystallography Open Database"}, "notes_on_the_results": {"notes": ["Electronic permittivity ε∞, with the ions held: 4.48. Well below the gap and above the vibrations, the mean gives a refractive index of 2.116.", "Born charges in e, as means over directions: Ag +1.18, I −1.18.", "Static permittivity, with the ions free and the cell held: 5.91. The ions' part comes from the vibration at 110 cm⁻¹, whose kinetic energy is 54% Ag and 46% I.", "Optical vibrations at Γ, without the longitudinal shift, in cm⁻¹: 110* (×3). Those marked * are infrared-active. With the field that a long polar wave brings, the highest frequency in any direction is 126 cm⁻¹."]}, "run_times": {"this_calculation": ["Our DFT code, HSE06+D3 DFPT Γ-point phonons with their ground state (2 atoms, 6×6×6 k-mesh): 38 s on 16 vCPUs (AMD EPYC).", "Our DFT code, HSE06 single point (2 atoms, 4×4×4 k-mesh): 3 s on 16 vCPUs (AMD EPYC).", "Our DFT code, HSE06 DFPT permittivity and Born charges with their ground state (2 atoms, 4×4×4 k-mesh, 4×4×4 k-mesh for the field's response in a reduced basis, 3×3×3 k-mesh for the exact exchange in that response): 30 s on 16 vCPUs (AMD EPYC).", "Together these used 19 vCPU-minutes."]}}